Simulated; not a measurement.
{"material": "amorphous Si₀.₆B₀.₄O₀.₇₂N₀.₇₂ on 4H-SiC", "family": "amorphous insulators on GaN and silicon carbide", "design": {"channel": "4H-SiC", "host": "Si", "guest": "B", "share": 0.4, "nitrogen": 0.5}, "what": "one cell of amorphous Si₀.₆B₀.₄O₀.₇₂N₀.₇₂", "formula": "B22N40O39Si33", "method": "Quenched from the melt with the learned potential PET-MAD, which also gave the vibrations, and relaxed with its cell in r²SCAN (our DFT code). The gap with vibrations is from one snapshot, so its difference from the gap at rest is noisy. A gap is at Γ. It passes over one filled level for every 20 anions, and up to as many empty ones that are spread over fewer than ten atoms. The optical permittivity is from r²SCAN in VASP.", "check_against_measurements": {"summary": "Barriers for holes were compared with 18 photoemission values from three groups, mostly of simple oxides on GaN. A change of insulator within one group's values was 0.63 eV off, against 1.03 eV for predicting no change, but among the metal oxides alone it was hardly better than predicting no change. Barriers for electrons failed the same check (1.6 eV off, no better than no change), and oxynitrides, the interface's own dipole and the other properties are unchecked.", "properties": {"barrier for holes": {"bar": "missed, with an error in a change of 0.63 eV, where 0.5 was allowed and predicting no change gives 1.03", "least_change_taken_as_resolved": "0.65 eV"}}, "failed": {"barrier for electrons": "an error in a change of 1.63 eV, against a bar of 0.50 and 1.60 for predicting no change"}}, "known_limit": "Against 12 measured cases on GaN and SiC, ten of this method's conduction edges were within about 0.8 eV, as often high as low. MgO's was about 3 eV too low, and that of an oxide of Al and Ti 1.5 eV too high. So a change in the barrier for electrons between insulators was no better than predicting none.", "caveats": ["By our own rule, a cell is partly crystallised if its cations' strongest Bragg peak is over half a perfect crystal's. Glassy ones have 0.15 to 0.4 of it, and some lie between.", "The hybrid's gaps of these glasses can miss those of real films by about 2 eV either way. Silica's is 9.9 eV against a measured 8.9 (Afanas'ev and Stesmans, 2000), and MgO's barriers on GaN are 2.3 eV for holes and 0.1 for electrons, against a measured 1.2 and 2.8 (Supardan and colleagues, 2019)."], "quench_ps": 13.8, "partly_crystallised": false, "density_g_cm3": 2.236, "optical_permittivity_zz": 2.734, "gap_ev": {"r2scan": 3.969, "hse06": 4.893, "dielectric_dependent_pbe0": 6.702, "dielectric_dependent_pbe0_with_vibrations": 6.202}, "cations": {"B": {"anions_around": 2.909, "median_bond_angstrom": 1.418}, "Si": {"anions_around": 3.939, "median_bond_angstrom": 1.68}}, "largest_force_left_ev_angstrom": 0.04, "structure_from_learned_potential": {"lattice_angstrom": [[12.137, 0.0, 0.0], [0.0, 12.137, 0.0], [0.0, 0.0, 12.137]], "sites_fractional": [["N", 0.7501, 0.9183, 0.5361], ["N", 0.4311, 0.6867, 0.639], ["N", 0.4777, 0.8784, 0.9177], ["Si", 0.7814, 0.6007, 0.8146], ["O", 0.4063, 0.9594, 0.6979], ["Si", 0.0332, 0.5593, 0.2872], ["B", 0.5631, 0.7342, 0.3605], ["O", 0.6232, 0.3508, 0.0903], ["O", 0.0856, 0.3352, 0.4391], ["O", 0.9173, 0.4395, 0.0225], ["O", 0.2268, 0.113, 0.0865], ["B", 0.7047, 0.4064, 0.1421], ["Si", 0.7574, 0.0059, 0.0724], ["N", 0.1778, 0.6417, 0.9662], ["B", 0.3762, 0.7632, 0.3956], ["B", 0.5325, 0.9944, 0.1456], ["O", 0.6203, 0.9464, 0.7562], ["B", 0.4308, 0.6204, 0.7482], ["N", 0.2909, 0.4292, 0.9202], ["Si", 0.0638, 0.2893, 0.3201], ["B", 0.4477, 0.1693, 0.2158], ["O", 0.6659, 0.3282, 0.8785], ["N", 0.0367, 0.5988, 0.1525], ["O", 0.3171, 0.301, 0.4074], ["N", 0.5109, 0.6469, 0.8422], ["B", 0.4953, 0.6666, 0.5437], ["N", 0.7443, 0.0005, 0.9233], ["N", 0.644, 0.6477, 0.3519], ["Si", 0.4131, 0.1968, 0.8661], ["O", 0.474, 0.2534, 0.9773], ["O", 0.223, 0.8469, 0.8639], ["N", 0.9722, 0.698, 0.9506], ["B", 0.6363, 0.5389, 0.6491], ["Si", 0.6988, 0.6287, 0.0634], ["Si", 0.9543, 0.2474, 0.7409], ["O", 0.3737, 0.2436, 0.2345], ["O", 0.1685, 0.8954, 0.4451], ["N", 0.2418, 0.7987, 0.6367], ["Si", 0.0139, 0.4634, 0.1105], ["Si", 0.1772, 0.485, 0.9521], ["Si", 0.9419, 0.4264, 0.8872], ["Si", 0.8122, 0.9098, 0.421], ["Si", 0.0711, 0.6367, 0.8653], ["N", 0.8087, 0.2649, 0.714], ["O", 0.94, 0.6277, 0.3494], ["B", 0.3567, 0.9273, 0.229], ["Si", 0.3872, 0.4232, 0.8334], ["N", 0.9404, 0.2206, 0.2989], ["O", 0.8495, 0.706, 0.7721], ["N", 0.0349, 0.3064, 0.6549], ["N", 0.8338, 0.3932, 0.4188], ["N", 0.8209, 0.7844, 0.3593], ["Si", 0.943, 0.7758, 0.8348], ["O", 0.4958, 0.0927, 0.8442], ["Si", 0.4892, 0.3859, 0.6694], ["N", 0.1775, 0.2212, 0.2763], ["B", 0.8529, 0.9486, 0.9319], ["Si", 0.0261, 0.9529, 0.0736], ["Si", 0.8682, 0.3435, 0.2965], ["O", 0.805, 0.0959, 0.1638], ["O", 0.511, 0.4673, 0.9388], ["O", 0.3448, 0.7747, 0.0211], ["Si", 0.1119, 0.3684, 0.5685], ["N", 0.43, 0.9257, 0.1266], ["N", 0.2853, 0.1476, 0.8717], ["O", 0.9662, 0.1151, 0.7619], ["B", 0.427, 0.974, 0.5859], ["O", 0.1312, 0.5536, 0.3755], ["N", 0.8839, 0.9423, 0.0451], ["O", 0.6781, 0.8137, 0.8852], ["Si", 0.9137, 0.0908, 0.2474], ["B", 0.6707, 0.6099, 0.4606], ["N", 0.44, 0.304, 0.7767], ["N", 0.0621, 0.7358, 0.7654], ["B", 0.4134, 0.8653, 0.0257], ["Si", 0.1997, 0.0998, 0.9584], ["N", 0.4781, 0.7276, 0.4391], ["O", 0.7581, 0.614, 0.9454], ["N", 0.5677, 0.6599, 0.0242], ["Si", 0.16, 0.8356, 0.7446], ["O", 0.8703, 0.0032, 0.347], ["Si", 0.2823, 0.951, 0.3973], ["O", 0.1299, 0.4213, 0.0622], ["B", 0.8197, 0.4915, 0.4541], ["Si", 0.1902, 0.7777, 0.5082], ["B", 0.7456, 0.1888, 0.6631], ["N", 0.9192, 0.9123, 0.8397], ["O", 0.7735, 0.3453, 0.206], ["O", 0.4417, 0.3461, 0.5497], ["N", 0.3626, 0.857, 0.3241], ["Si", 0.7315, 0.3712, 0.7677], ["O", 0.2841, 0.7138, 0.4377], ["O", 0.9595, 0.297, 0.8681], ["N", 0.997, 0.4161, 0.25], ["N", 0.8307, 0.4685, 0.8072], ["B", 0.3286, 0.7289, 0.6807], ["Si", 0.4865, 0.9681, 0.8059], ["O", 0.6859, 0.6073, 0.7214], ["B", 0.6838, 0.9235, 0.8569], ["Si", 0.0213, 0.0096, 0.8171], ["O", 0.0999, 0.5061, 0.5653], ["B", 0.8552, 0.6748, 0.4019], ["O", 0.3461, 0.9958, 0.5084], ["N", 0.5924, 0.5926, 0.5472], ["Si", 0.0612, 0.7107, 0.0617], ["N", 0.4239, 0.4994, 0.7252], ["Si", 0.1731, 0.0946, 0.2074], ["N", 0.3218, 0.6778, 0.7893], ["O", 0.6372, 0.9589, 0.11], ["N", 0.0624, 0.4982, 0.8628], ["O", 0.0883, 0.6921, 0.5088], ["O", 0.1032, 0.9547, 0.7262], ["N", 0.6767, 0.123, 0.6181], ["N", 0.0372, 0.048, 0.1865], ["N", 0.0795, 0.0295, 0.9483], ["N", 0.6318, 0.42, 0.6734], ["B", 0.3338, 0.3335, 0.5157], ["B", 0.5281, 0.5829, 0.9373], ["B", 0.1079, 0.5819, 0.486], ["N", 0.087, 0.8351, 0.1042], ["Si", 0.7126, 0.7458, 0.2733], ["Si", 0.5702, 0.3443, 0.9698], ["N", 0.7936, 0.6001, 0.475], ["O", 0.2473, 0.3524, 0.5825], ["O", 0.5337, 0.966, 0.5518], ["O", 0.7483, 0.7225, 0.1476], ["N", 0.2736, 0.0156, 0.2703], ["N", 0.5215, 0.096, 0.1995], ["O", 0.5982, 0.8194, 0.2905], ["O", 0.7166, 0.5172, 0.135], ["B", 0.2886, 0.2569, 0.3113], ["Si", 0.6556, 0.9912, 0.6017], ["Si", 0.5578, 0.758, 0.914], ["Si", 0.2785, 0.7329, 0.9109]]}, "structure_after_r2scan": {"lattice_angstrom": [[12.337, -0.286, -0.066], [-0.286, 12.107, 0.356], [-0.066, 0.356, 11.696]], "sites_fractional": [["N", 0.7443, 0.9044, 0.537], ["N", 0.429, 0.6957, 0.6365], ["N", 0.4884, 0.8767, 0.9119], ["Si", 0.7817, 0.5975, 0.8125], ["O", 0.4157, 0.9714, 0.6874], ["Si", 0.027, 0.5549, 0.2992], ["B", 0.5652, 0.7426, 0.351], ["O", 0.6186, 0.3508, 0.1038], ["O", 0.0844, 0.3283, 0.4532], ["O", 0.9155, 0.436, 0.0287], ["O", 0.2109, 0.154, 0.0745], ["B", 0.7066, 0.3992, 0.154], ["Si", 0.7624, 0.0124, 0.0637], ["N", 0.1764, 0.6406, 0.9708], ["B", 0.3801, 0.7751, 0.3889], ["B", 0.5334, 0.0104, 0.1389], ["O", 0.6239, 0.9531, 0.7437], ["B", 0.4271, 0.6231, 0.7488], ["N", 0.2842, 0.4266, 0.927], ["Si", 0.0644, 0.2853, 0.3306], ["B", 0.4452, 0.1665, 0.2302], ["O", 0.6621, 0.3247, 0.8881], ["N", 0.0296, 0.5972, 0.1596], ["O", 0.3046, 0.3333, 0.4026], ["N", 0.5085, 0.6452, 0.8432], ["B", 0.4919, 0.6744, 0.5409], ["N", 0.7527, 0.9964, 0.9127], ["N", 0.6304, 0.6473, 0.3427], ["Si", 0.4209, 0.1873, 0.8691], ["O", 0.4745, 0.24, 0.9881], ["O", 0.2287, 0.8487, 0.8624], ["N", 0.9733, 0.6912, 0.9494], ["B", 0.6293, 0.541, 0.6514], ["Si", 0.7026, 0.6214, 0.0678], ["Si", 0.9437, 0.2463, 0.7512], ["O", 0.3784, 0.2406, 0.2565], ["O", 0.172, 0.8993, 0.4332], ["N", 0.2475, 0.81, 0.6343], ["Si", 0.0107, 0.4627, 0.1187], ["Si", 0.1752, 0.4841, 0.9574], ["Si", 0.9385, 0.423, 0.89], ["Si", 0.8105, 0.8935, 0.4224], ["Si", 0.0714, 0.6366, 0.8649], ["N", 0.801, 0.2648, 0.7166], ["O", 0.9363, 0.6087, 0.3714], ["B", 0.3584, 0.9422, 0.213], ["Si", 0.382, 0.4208, 0.8409], ["N", 0.9435, 0.2105, 0.3075], ["O", 0.853, 0.7029, 0.7621], ["N", 0.0349, 0.3117, 0.6752], ["N", 0.8275, 0.3691, 0.4323], ["N", 0.8209, 0.7669, 0.3672], ["Si", 0.9453, 0.7727, 0.8287], ["O", 0.5108, 0.0981, 0.8383], ["Si", 0.4836, 0.3927, 0.672], ["N", 0.1773, 0.2248, 0.2834], ["B", 0.8554, 0.9414, 0.9304], ["Si", 0.0247, 0.9524, 0.0765], ["Si", 0.8683, 0.3279, 0.3081], ["O", 0.8156, 0.1027, 0.1517], ["O", 0.5053, 0.4594, 0.9447], ["O", 0.3519, 0.7741, 0.0237], ["Si", 0.1169, 0.3676, 0.5821], ["N", 0.4323, 0.941, 0.1113], ["N", 0.3002, 0.1218, 0.8679], ["O", 0.9573, 0.1128, 0.7637], ["B", 0.4342, 0.9846, 0.5704], ["O", 0.1327, 0.5571, 0.3787], ["N", 0.8834, 0.9406, 0.0487], ["O", 0.68, 0.8111, 0.8743], ["Si", 0.9173, 0.087, 0.2444], ["B", 0.653, 0.5992, 0.454], ["N", 0.4345, 0.3062, 0.7841], ["N", 0.0637, 0.742, 0.7603], ["B", 0.4206, 0.8684, 0.0188], ["Si", 0.201, 0.1018, 0.9528], ["N", 0.4807, 0.739, 0.4307], ["O", 0.7589, 0.608, 0.947], ["N", 0.5733, 0.6508, 0.029], ["Si", 0.1633, 0.8445, 0.7403], ["O", 0.8677, 0.9884, 0.3389], ["Si", 0.2847, 0.959, 0.3829], ["O", 0.1255, 0.4234, 0.0761], ["B", 0.7985, 0.465, 0.4572], ["Si", 0.196, 0.782, 0.5037], ["B", 0.7486, 0.191, 0.6495], ["N", 0.9215, 0.9064, 0.839], ["O", 0.7764, 0.3318, 0.2109], ["O", 0.4367, 0.3568, 0.5477], ["N", 0.3642, 0.8704, 0.3134], ["Si", 0.7268, 0.3682, 0.7701], ["O", 0.289, 0.7225, 0.4367], ["O", 0.9438, 0.2909, 0.8822], ["N", 0.9936, 0.411, 0.2635], ["N", 0.8283, 0.4667, 0.8068], ["B", 0.3301, 0.7364, 0.6802], ["Si", 0.4962, 0.9747, 0.798], ["O", 0.6808, 0.6073, 0.7246], ["B", 0.6883, 0.9229, 0.846], ["Si", 0.0215, 0.0081, 0.8121], ["O", 0.1151, 0.505, 0.5767], ["B", 0.8464, 0.6529, 0.4091], ["O", 0.3517, 0.0079, 0.4927], ["N", 0.5797, 0.5945, 0.5475], ["Si", 0.0582, 0.7104, 0.0646], ["N", 0.4197, 0.5021, 0.7261], ["Si", 0.171, 0.1086, 0.2008], ["N", 0.3222, 0.6785, 0.7922], ["O", 0.6365, 0.9844, 0.1001], ["N", 0.0606, 0.4969, 0.8647], ["O", 0.0959, 0.692, 0.5105], ["O", 0.1045, 0.9622, 0.7201], ["N", 0.6964, 0.1227, 0.5877], ["N", 0.0388, 0.05, 0.1859], ["N", 0.0823, 0.0277, 0.9453], ["N", 0.6266, 0.4205, 0.6746], ["B", 0.3288, 0.3452, 0.517], ["B", 0.5275, 0.577, 0.9415], ["B", 0.1162, 0.5832, 0.492], ["N", 0.0836, 0.8343, 0.1066], ["Si", 0.7163, 0.7424, 0.2702], ["Si", 0.5669, 0.3385, 0.9793], ["N", 0.7703, 0.5728, 0.4688], ["O", 0.2484, 0.3462, 0.5942], ["O", 0.5373, 0.9756, 0.5335], ["O", 0.7545, 0.7212, 0.143], ["N", 0.2738, 0.0261, 0.25], ["N", 0.5186, 0.0991, 0.2083], ["O", 0.6167, 0.8294, 0.2825], ["O", 0.7231, 0.5114, 0.1508], ["B", 0.2867, 0.2665, 0.3168], ["Si", 0.6594, 0.9909, 0.5871], ["Si", 0.5607, 0.7544, 0.9124], ["Si", 0.28, 0.733, 0.9133]]}, "run_times": ["r²SCAN and HSE06 on the channel's crystal in our DFT code (8 atoms): 8 s on 16 vCPUs (Intel Xeon).", "melt, quench and vibrations of the glass with PET-MAD, 6 runs (134 atoms): 2,565 to 3,136 s each on 4 vCPUs (AMD EPYC).", "r²SCAN relaxation of the glass in our DFT code, 6 runs (134 atoms): 119 to 272 s each on 16 vCPUs (AMD EPYC).", "levels of the glass in our DFT code, once with HSE06 and twice with dielectric-dependent PBE0, 6 runs (134 atoms): 158 to 208 s each on 16 vCPUs (AMD EPYC).", "melt and quench of the insulator on the channel with PET-MAD, 10 runs (307 atoms): 1,135 to 2,115 s each on 16 vCPUs (AMD EPYC, Intel Xeon).", "r²SCAN relaxation of the stack in our DFT code, 10 runs (403 atoms): 185 to 526 s each on 16 vCPUs (AMD EPYC, Intel Xeon)."]}